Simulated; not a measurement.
{"formula": "CaRu6As4", "space_group": "P-6m2", "property": "Mössbauer parameters", "of": {"nucleus": "99Ru"}, "method": {"name": "r²SCAN", "program": "dft", "known_error": "In our tests its isomer shifts missed 11 measured ones by 0.06 mm/s on average, of a range of 1.9."}, "notes": ["The parameters are for atoms at rest. Velocities are for the γ ray of 89.4 keV. The coupling is eQVzz, for the excited level's tabulated quadrupole moment Q of +231 mb (Stone, IAEA, INDC(NDS)-0833, 2021). A site's number counts its element's sites in the structure's order.", "The isomer shift is against Ru metal, from the density at the nucleus by a straight line that is fitted to the measured shifts of 11 sites. Four of those are complex ions, which we calculated in salts of our own choice. We haven't compared this nucleus's calculated couplings with measured ones."], "structure": {"cell": {"a": 7.167, "c": 3.794}, "sites": [["Ca", "1a", 0, 0, 0], ["Ru", "3j", 0.5375, 0.4625, 0], ["Ru", "3k", 0.2023, 0.7977, 0.5], ["As", "1c", "1/3", "2/3", 0], ["As", "3k", 0.8124, 0.1876, 0.5]], "relaxed_in": "r²SCAN", "starting_structure": "a calculated one from the Alexandria database"}, "values": {"sites": {"Ru1": {"isomer_shift_mm_per_s": -0.57, "quadrupole_coupling_mm_per_s": -0.46, "Vzz_1e21_V_per_m2": -5.94, "asymmetry": 0.37, "Vzz_axis": "at right angles to c (towards a neighbouring As)"}, "Ru2": {"isomer_shift_mm_per_s": -0.58, "quadrupole_coupling_mm_per_s": -0.25, "Vzz_1e21_V_per_m2": -3.22, "asymmetry": 0.01, "Vzz_axis": "at right angles to c"}}, "mean_isomer_shift_mm_per_s": -0.57}, "ground_state": {"method": "r²SCAN", "program": "dft", "energy_above_hull_meV_per_atom": 53, "magnetic_order": "none"}, "notes_on_the_results": {"notes": ["By Löwdin's projections, Ru1's d orbitals hold 7.41 electrons, and dxy + dx²−y² − (dxz + dyz)/2 − dz² is −0.01, with z along the axis of Vzz; Ru2's d orbitals hold 7.50 electrons, and dxy + dx²−y² − (dxz + dyz)/2 − dz² is +0.08, with z along the axis of Vzz. These counts move charge from anions to cations, so they compare only between sites with like neighbours, and to about 0.03 electron. A positive imbalance makes Vzz more positive, but uneven p orbitals, which aren't counted, often outweigh it."]}, "run_times": {"this_property": ["r²SCAN single point with electric field gradients, 2 runs (11 atoms): 18 s (637 k-points) and 31 s (1,377 k-points) on 4 vCPUs (AMD EPYC).", "r²SCAN single point (11 atoms, 637 k-points): 25 s on 4 vCPUs (AMD EPYC).", "Together these used 4.9 vCPU-minutes."]}}